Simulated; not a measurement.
{"formula": "K3EuGe3O8(OH)2", "space_group": "Pnma", "property": "effective masses", "method": {"name": "r²SCAN without spin–orbit coupling or phonons, as the bare bands' conductivity masses, averaged over each edge's carriers at 300 K", "program": "The DFT code and BoltzTraP2 26.3.1"}, "notes": ["A carrier's mass is the harmonic mean over directions.", "The distance to the next band is the least at one k-point, among the states within 0.1 eV of the edge.", "A density-of-states mass is that of one band with both spins which would hold as many carriers.", "Spin–orbit coupling on its heavy atoms can change the masses markedly.", "The moments are held in their order, which a real crystal may have lost at 300 K. Another order, even of nearly the same energy, can halve or double a heavy mass.", "Values are capped at 50 mₑ. A heavier mass is only rough, and the interpolation's noise can make it far too light.", "Coordinates of k are in the reciprocal axes of the conventional cell.", "The remaining notes are on the crystal's structure and ground state.", "r²SCAN puts Eu's filled 4f levels too high, which narrows the gap of a compound of divalent Eu or closes it, and its volume can be 5% too small. It also binds trivalent Eu too weakly, by about 0.6 eV for each Eu atom beyond its usual error, in our test against measurement.", "Beside the open 4f shell of trivalent Ce, Eu or Yb, the gap in r²SCAN usually opens at the 4f levels, and was 4 to 8 times too narrow in our tests on five oxides.", "r²SCAN can choose the wrong magnetic order, or give one to a crystal that really has none."], "caution": "Some of these results are doubtful; see the notes after them.", "structure": {"cell": {"a": 13.729, "b": 13.684, "c": 6.09}, "sites": [["K", "4c", 0.1287, 0.25, 0.0744], ["K", "8d", 0.1321, 0.0187, 0.4129], ["Eu", "4c", 0.4567, 0.25, 0.9176], ["Ge", "4c", 0.2453, 0.25, 0.5806], ["Ge", "8d", 0.0989, 0.5974, 0.9112], ["O", "4c", 0.1206, 0.25, 0.5697], ["O", "4c", 0.2953, 0.25, 0.839], ["O", "8d", 0.0329, 0.6282, 0.1443], ["O", "8d", 0.0386, 0.6234, 0.6699], ["O", "8d", 0.1318, 0.0296, 0.9161], ["O", "8d", 0.2184, 0.6475, 0.9178], ["H", "8d", 0.0719, 0.0687, 0.8844]], "relaxed_in": "r²SCAN", "starting_structure": "a measured one from the Crystallography Open Database"}, "values": {"electron_mass_mₑ": 12, "electron_masses_by_direction_mₑ": {"along a": 6.6, "along c": 10, "along b": "over 50"}, "electron_density_of_states_mass_mₑ": 7.2, "effective_density_of_conduction_states_at_300_K_per_cm3": 4.9e+20, "conduction_bottom_at": "zone-boundary point k = (0, 0, 0.5)", "distance_to_the_next_conduction_band_of_its_spin_eV": 0.0, "distance_to_the_conduction_bottom_of_the_other_spin_eV": 2.9, "hole_mass_mₑ": 12, "hole_masses_by_direction_mₑ": {"along c": 7.3, "along a": 9.1, "along b": "over 50"}, "hole_density_of_states_mass_mₑ": 8.8, "effective_density_of_valence_states_at_300_K_per_cm3": 6.6e+20, "valence_top_at": "Γ", "distance_to_the_next_valence_band_of_its_spin_eV": 0.0, "distance_to_the_valence_top_of_the_other_spin_eV": 0.87}, "ground_state": {"method": "r²SCAN", "program": "dft", "energy_above_hull_meV_per_atom": 0, "magnetic_order": "ferromagnetic", "kind_of_order_is_decided_in_this_method": false}, "notes_on_the_results": {"notes": ["Electrons, whose edge lies at the zone-boundary point k = (0, 0, 0.5): 6.63 mₑ along a, 10.2 along c and 1000 along b, with a harmonic mean of 12.0. Their density-of-states mass, that of one band with both spins which would hold as many carriers as all their valleys do, is 7.23 mₑ. Two bands of one spin meet at the edge, to within 5 meV. The other spin's edge lies about 2.90 eV higher.", "Holes, whose edge lies at Γ: 7.26 mₑ along c, 9.09 along a and 190 along b, with a harmonic mean of 11.9. Their density-of-states mass, that of one band with both spins which would hold as many carriers as all their valleys do, is 8.84 mₑ. Two bands of one spin meet at the edge, to within 5 meV. The other spin's edge lies about 0.87 eV lower.", "The gap of these bands, 0.76 eV, is well under HSE06's, 4.12, so their edges may be other states than the real ones, or have other shapes.", "The interpolation failed our checks on a uniform k-mesh of 63 points, so these masses are from one of 126, with any finer points near the band edges.", "The remaining notes are on the crystal's structure and ground state.", "Its Eu has a moment of about 6 μB, which marks it as trivalent, or nearly so. The real trivalent ion has no moment in its ground state, since its orbital moment, which is left out here, cancels its spin. r²SCAN also puts its one empty majority-spin 4f level at or just above the Fermi level, which closes any real gap or makes it far too narrow.", "The magnetic order is undecided, since the lowest states are too close to rank with confidence."], "on_the_method": {"known_error": "We have no test on magnets or on bands as narrow as its electrons' and holes', whose masses depend strongly on the functional, and whose real carriers often hop as small polarons."}}, "run_times": {"this_property": ["r²SCAN single point with band energies, 20 runs (76 atoms, 32 k-points, spin-polarised): from 66 s (bands at 16 k-points) to 11 min (bands at 160 k-points) on 16 vCPUs, summing to 2.1 h.", "BoltzTraP2, band interpolation and Boltzmann transport, 2 runs (76 atoms, 16 bands): 4 s (141 irreducible k-points) and 15 s (712 irreducible k-points) on 4 vCPUs.", "Together these used 33 vCPU-hours."]}}